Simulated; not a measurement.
{"formula": "KMo2O2Cl6", "space_group": "C2/m", "property": "orbital make-up of the electronic states", "method": {"name": "r²SCAN+U+rVV10 (U = 2.7 eV on Mo), with Löwdin's projections of the states", "program": "our DFT code", "known_error": "In our tests on eleven compounds of Cr to Ni, VASP's U, which acts on other orbitals than our DFT code's, gave the d states 1 to 9 points more of the valence edge, in one made the lowest empty state another band's, and moved the d states' centre up by up to 0.4 eV and the anion's p down by up to 0.6 in the five where those were compared, while another choice of orbitals often changes a share by 10 to 60% of itself."}, "notes": ["Our DFT code projects the states on free atoms' orbitals, made orthogonal by Löwdin's method, and our own script averages over energy, so counts and shares are approximate.", "A shell's centre is the mean energy of the middle 80% of its filled states, over all its element's atoms, and its marks are the means around their 10% and 90% points. Its count includes its share of the bonds, so a formally empty shell has one too.", "What a shell has below the lowest energy that is counted, as in the 2s bands of N, O and F, is left out, so its count can be short.", "Energies are from the Fermi level, and states are counted down to −12 eV, or −17 for K 3p. A shell may have gaps between its marks, so its centre is a mean and needn't be a level. Weight in a distant band can pull a mark far out, and the centre too.", "The U lowers the filled states of the shell that it acts on and raises the empty ones, so these figures depend on its size.", "Densities of states are of both spins, and are converged to about 5%, except beside narrow peaks and in dips. Those at the Fermi level are averaged over about 0.1 eV, so beside a steep edge they take in its tail.", "The empty d shell of K isn't projected on, though those of Ca, Sr and Ba are. So the other atoms' figures take in part of that weight, and can read up to about a fifth higher than they would beside one of those three.", "The rest of the states lies in shells that aren't named, such as most elements' outer s, or in no orbital, as between the atoms. Most metals' empty p shells aren't projected on, so their neighbours' counts and shares take in part of that weight.", "The remaining notes are on the crystal's structure and ground state.", "r²SCAN+U+rVV10 can choose the wrong magnetic order, or give one to a crystal that really has none."], "caution": "The crystal's structure or ground state is in some doubt; see the notes after the results.", "values": {"filled_shells": {"K 3p": {"electrons_per_atom": 6.0, "centre_eV": -12.48, "lower_mark_eV": -12.6, "upper_mark_eV": -12.4}, "Mo 4d": {"electrons_per_atom": 3.9, "centre_eV": -4.19, "lower_mark_eV": -6.3, "upper_mark_eV": -1.0}, "O 2p": {"electrons_per_atom": 4.7, "centre_eV": -4.57, "lower_mark_eV": -6.9, "upper_mark_eV": -2.1}, "Cl 3p": {"electrons_per_atom": 5.4, "centre_eV": -2.83, "lower_mark_eV": -4.8, "upper_mark_eV": -1.6}}, "states_at_the_fermi_level_per_eV_per_atom": 0.2, "mean_states_per_eV_per_atom_in_ranges_from_the_fermi_level": {"−1.5 to 0 eV": 0.19, "−0.3 to 0 eV": 0.18, "0 to 0.3 eV": 0.14, "0 to 1.5 eV": 0.11}, "shares_at_the_fermi_level_percent": {"Mo 4d": 55, "Cl 3p": 33, "O 2p": 10, "the rest": 2}, "states_at_the_fermi_level_per_eV_per_atom_of_its_element": {"Mo 4d": 0.61, "O 2p": 0.11, "Cl 3p": 0.12}}, "structure": {"cell": {"a": 12.244, "b": 3.767, "c": 10.892, "beta": 107.68}, "sites": [["K", "2a", 0, 0, 0], ["Mo", "4i", 0.4966, 0, 0.3293], ["O", "4i", 0.0037, 0, 0.6666], ["Cl", "4i", 0.357, 0, 0.4546], ["Cl", "4i", 0.3515, 0, 0.1272], ["Cl", "4i", 0.3592, 0, 0.7741]], "relaxed_in": "r²SCAN+U+rVV10 (U = 2.7 eV on Mo)", "starting_structure": "a calculated one from the Open Quantum Materials Database"}, "ground_state": {"method": "r²SCAN+U+rVV10", "program": "our DFT code", "energy_above_hull_meV_per_atom": 23, "magnetic_order": "antiferromagnetic", "kind_of_order_is_decided_in_this_method": false}, "notes_on_the_results": {"notes": ["Within 1.5 eV of the Fermi level the density of states, per eV and atom and averaged over about 0.1 eV, is highest (0.55) at −1.15 eV. It stays above half of that from −1.28 to −0.93 eV. Unaveraged, it is under 0.002, as in a gap or a very light band, from about −0.93 to −0.63 eV.", "The remaining notes are on the crystal's structure and ground state.", "The magnetic order is undecided, since the lowest states are too close to rank with confidence.", "The electrons with a U may settle in several states, and this is the lowest that a search found in this cell.", "The ground state's Fermi level lies about 0.6 eV above a gap of about 0.4 eV, with 2 electrons between them for every 22 atoms.", "A U works against bonds between atoms of Mo or W, and favours moments in their place. In this crystal, atoms of Mo or W have moments, and their polyhedra share edges or faces. Not all such neighbours really bond. But if these do, their moments, their couplings and the gap may be false, and a form with shorter bonds may be more stable. An oxide may also seem much more stable than it is: of 36 with such moments, the U lowered the energy above the hull in 28, and by over 100 meV per atom in 11.", "The crystal comes out as a metal with its U, which suits insulators: a U favours moments, and an order of charges or orbitals that would open a gap can be missed."]}, "run_times": {"this_property": ["Our DFT code, r²SCAN+U+rVV10 single point with density of states (22 atoms, 10×10×10 k-mesh, 18×18×18 k-mesh for the density of states, spin-polarised): 12 min on 32 vCPUs (Intel Xeon)."]}}